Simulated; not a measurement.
{"material": "Fm-3m ThN(100) on Pnma Ni₂Si(100)", "family": "joints between two conductors", "design": {"substrate": "Ni2Si", "film": "ThN", "fit": 1}, "method": "One abrupt interface between two stoichiometric slabs in vacuum, at 0 K, with the film strained to the substrate. Each crystal was relaxed beforehand in r²SCAN+rVV10 in VASP. The learned potential PET-MAD ranked its faces and endings, and with D3 chose the arrangement, and but for a ferromagnet set the film's thinning and inner displacements and each slab's far face, which DFT holds as they are. r²SCAN+rVV10 in our DFT code (PAW, 480 eV, dipole correction) relaxed up to 6 Å on each side of the interface, and the same atoms of each slab alone, for up to three pairs of endings. The values are those of the pair with the highest work of separation less what its two cuts cost in the potential.", "check_against_measurements": {"summary": "The works were compared with published values for 30 pairs. The 6 pairs of solid elements, whose values rest on estimated surface energies, were 0.27 J/m² off (root mean square), but the 24 of a metal on a carbide, nitride or boride, mostly measured as liquid drops and then raised by 28% (the median by which the solid metals' calculated surface energies exceed their liquids' measured surface tensions), were 1.3 J/m² too high on average, and their differences hardly beat predicting none (1.15 against 1.26 J/m²). The work functions of 41 faces, nearly all of elements, were 0.31 eV off, and 0.11 eV too low on average. Works between other compounds, and the distance, are unchecked. About a fifth of the library was added after this comparison: most of its magnets, ordered alloys and semimetals, every crystal of over 24 atoms, and those with Pr, Nd or a noble gas.", "properties": {"work of separation": {"bar": "missed, with an error in a change of 1.18 J/m², against a bar of 0.45 and 1.44 for predicting no change", "least_change_taken_as_resolved": "1.45 J/m²"}, "contact potential": {"bar": "missed, with an error in a change of 0.41 eV, against a bar of 0.30 and 0.82 for predicting no change", "least_change_taken_as_resolved": "0.45 eV"}}}, "known_limit": "Where a line on other endings gives only their values, their warnings weren't printed. Such an ending may have a field, charge in its bands, next to no gap or rearranged atoms, as about half of those in a test of junctions did.", "warnings": ["Nothing tests whether the two crystals would react, or whether this interface could be grown. Other faces, endings or oxygen contents can give very different values."], "substrate": {"formula": "Ni2Si", "space_group": "Pnma", "lattice_lengths_A": [4.913, 3.698, 6.996], "face": "(100)", "cells_in_the_ending": 1, "outer_planes_before_relaxing": "Ni, Ni at 0.4 Å, NiSi at 1.1 Å, NiSi at 1.7 Å", "bare_work_function_eV": 4.58}, "film": {"formula": "ThN", "space_group": "Fm-3m", "lattice_lengths_A": [5.16, 5.16, 5.16], "face": "(100)", "cells_in_the_ending": 1, "outer_planes_before_relaxing": "ThN, ThN at 2.6 Å", "bare_work_function_eV": 2.56}, "fit": "2 cells of ThN(100) on 1 of Ni₂Si(100), with [011] along [010], in 25.9 Å² and 50 atoms; the film is strained by +1.3% and −4.1% in the plane and +1.1% along its normal", "values": {"work_of_separation_J_per_m2": 3.5, "shortest_distance_across_A": 1.99, "contact_potential_eV": -2.02}, "standard_errors": {"work_of_separation_J_per_m2": 0.07, "contact_potential_eV": 0.12, "shortest_distance_across_A": 0.02}, "definitions": {"work_of_separation_J_per_m2": "The energy to part the interface into two relaxed slabs, with the film still strained.", "shortest_distance_across_A": "The shortest distance between an atom of the substrate and one of the film.", "contact_potential_eV": "The film's work function less the substrate's, on the bare faces that join.", "standard_errors": "Rough allowances for tied endings, a field in a slab or charge in r²SCAN's bands. They aren't statistical, and leave out the method's own error."}, "search": ["the learned potential PET-MAD, with D3's dispersion, relaxed 30 placings of 3 pairs of endings, and has a work of separation of 3.48 J/m² for this one", "Ni₂Si ends, before relaxing and in one cell of its face, in Ni, Ni at 0.4 Å, NiSi at 1.1 Å, NiSi at 1.7 Å", "ThN ends, before relaxing and in one cell of its face, in ThN, ThN at 2.6 Å"], "other_endings": ["in the same DFT with Ni₂Si ending in Ni, NiSi at 0.7 Å, NiSi at 1.3 Å, Ni at 2.0 Å, which ranks 0.04 J/m² behind: contact potential −2.27 eV and work of separation 3.37 J/m²", "in the same DFT with Ni₂Si ending in NiSi, NiSi at 0.7 Å, Ni at 1.4 Å, Ni at 1.8 Å, which ranks 0.49 J/m² behind: contact potential −2.12 eV and work of separation 3.01 J/m²", "another pair of endings ties with the first, in this ranking or in the potential's alone, so its values could have come first"], "bonding": "shortest distance across 1.99 Å (N–Ni, the film's atom first); contacts within 1.17 times their covalent radii and 0.7 Å of both atoms' shortest: N–Ni 3.9 per nm² at 1.99 Å, Th–Ni 11.6 per nm² at 2.70–3.19 Å, Th–Si 11.6 per nm² at 3.13–3.59 Å", "structure": {"cell_A": [[3.698, 0.0, 0.0], [0.0, 6.996, 0.0], [0.0, 0.0, 38.4]], "symbols": "Ni Si Si Ni Ni Ni Ni Si Si Ni Ni Ni Ni Si Si Ni Ni Ni Ni Si Si Ni Ni Ni Ni Si Si Ni Ni Ni Th N Th N Th N Th N Th N Th N Th N Th N Th N Th N", "substrate_atoms": 30, "positions_from_the_learned_potential_A": [[0.92, 0.46, 7.49], [0.92, 2.73, 7.57], [2.77, 6.28, 7.95], [2.77, 3.98, 8.08], [2.77, 1.61, 8.64], [0.93, 5.44, 9.04], [0.92, 3.05, 9.84], [0.93, 0.75, 9.81], [2.77, 4.26, 10.35], [2.77, 6.56, 10.43], [2.77, 1.97, 11.14], [0.92, 4.97, 11.54], [0.92, 0.42, 12.12], [0.92, 2.7, 12.32], [2.77, 6.2, 12.72], [2.77, 3.92, 12.91], [2.77, 1.44, 13.53], [0.92, 5.56, 13.97], [0.93, 3.1, 14.54], [0.92, 0.82, 14.8], [2.78, 4.3, 15.19], [2.77, 6.58, 15.39], [2.77, 2.07, 15.91], [0.92, 4.95, 16.4], [0.93, 0.39, 17.05], [0.93, 2.65, 17.6], [2.77, 6.14, 17.66], [2.77, 3.88, 17.67], [2.77, 1.43, 18.24], [0.92, 5.27, 18.83], [2.77, 3.54, 30.91], [0.93, 1.79, 30.82], [0.92, 1.79, 28.36], [2.78, 3.54, 28.51], [2.77, 3.54, 25.84], [0.92, 1.79, 25.84], [0.92, 1.79, 23.32], [2.77, 3.55, 23.22], [2.76, 3.46, 20.52], [0.92, 1.8, 21.01], [2.77, 0.04, 30.91], [0.93, 5.29, 30.82], [0.92, 5.28, 28.36], [2.78, 0.04, 28.51], [2.77, 0.04, 25.84], [0.92, 5.29, 25.84], [0.92, 5.28, 23.25], [2.77, 0.04, 23.22], [2.76, 0.06, 20.6], [0.92, 5.26, 20.8]], "relaxed_positions_A": [[0.92, 0.46, 7.49], [0.92, 2.73, 7.57], [2.77, 6.28, 7.95], [2.77, 3.98, 8.08], [2.77, 1.61, 8.64], [0.93, 5.44, 9.04], [0.92, 3.05, 9.84], [0.93, 0.75, 9.81], [2.77, 4.26, 10.35], [2.77, 6.56, 10.43], [2.77, 1.97, 11.14], [0.92, 4.97, 11.54], [0.92, 0.42, 12.12], [0.92, 2.7, 12.32], [2.77, 6.2, 12.72], [2.77, 3.92, 12.91], [2.77, 1.39, 13.57], [0.92, 5.6, 14.01], [0.92, 3.08, 14.53], [0.92, 0.83, 14.93], [2.77, 4.27, 15.22], [2.77, 6.55, 15.46], [2.77, 2.07, 15.95], [0.92, 4.9, 16.44], [0.92, 0.37, 17.14], [0.92, 2.64, 17.73], [2.77, 6.12, 17.74], [2.77, 3.87, 17.74], [2.77, 1.42, 18.3], [0.92, 5.28, 18.92], [2.77, 3.61, 31.08], [0.93, 1.87, 30.99], [0.92, 1.86, 28.53], [2.78, 3.61, 28.67], [2.77, 3.61, 26.0], [0.92, 1.86, 26.0], [0.92, 1.87, 23.46], [2.77, 3.64, 23.28], [2.77, 3.57, 20.66], [0.92, 1.89, 21.15], [2.77, 0.11, 31.08], [0.93, 5.36, 30.99], [0.92, 5.36, 28.53], [2.78, 0.12, 28.67], [2.77, 0.11, 26.0], [0.92, 5.36, 26.0], [0.92, 5.36, 23.38], [2.77, 0.09, 23.25], [2.77, 0.15, 20.69], [0.92, 5.37, 20.91]], "largest_force_eV_per_A": 0.043}, "run_times": ["structure search with the learned potential PET-MAD and D3 (50 atoms): 103 s on 16 vCPUs (AMD EPYC).", "r²SCAN+rVV10 relaxation of a slab in our DFT code, 4 runs (20 to 50 atoms): 97 to 466 s each on 16 vCPUs (AMD EPYC, Intel Xeon).", "r²SCAN+rVV10 single point of a slab in our DFT code, 4 runs (20 to 50 atoms): 58 to 528 s each on 16 vCPUs (AMD EPYC).", "r²SCAN+rVV10 relaxation of a slab in our DFT code, 3 runs (30 atoms): 28 to 36 s each on 16 vCPUs (AMD EPYC).", "r²SCAN+rVV10 single point of a slab in our DFT code, 3 runs (30 atoms): 32 to 40 s each on 16 vCPUs (AMD EPYC)."]}